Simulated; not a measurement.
{"formula": "Cs3AcU2Te6", "space_group": "C2/m", "property": "Bader charges", "method": {"name": "r²SCAN+rVV10, with Bader's analysis of the density", "program": "our DFT code", "known_error": "In our tests on over 100 crystals, our DFT code's and VASP's mean charges of an element differed by 0.01 e in the median, and by about 0.3 e at most, in perchlorates, where our DFT code's match a calculation with all the electrons."}, "notes": ["A Bader charge is not an oxidation state: in a salt it's usually smaller, and in an alloy it also counts how the atoms share the space.", "Our own script averages the atoms' charges, and gives any maximum of the density on a bond between two like atoms of a non-metal or metalloid to those atoms.", "The values leave out spin–orbit coupling.", "The remaining notes are on the crystal's structure and ground state.", "A partly filled 5f shell has several states in r²SCAN, and a calculation can end in one that is up to 0.1 eV per atom above the lowest, with another gap and another ranking of the magnetic orders.", "The ground state's moments on uranium are the spins alone, without the orbital moments that spin–orbit coupling brings. The real moments on uranium, and their order, may be quite different, or they may vanish.", "The ground state's two gaps alone don't show whether spin–orbit coupling has inverted the bands.", "With spin–orbit coupling a gap in r²SCAN+rVV10 is usually too narrow, unless the bands are inverted, so it needn't be nearer the real one than the gap without.", "r²SCAN+rVV10 can choose the wrong magnetic order, or give one to a crystal that really has none."], "caution": "The crystal's structure or ground state is in some doubt; see the notes after the results.", "structure": {"cell": {"a": 8.179, "b": 14.16, "c": 9.287, "beta": 107.08}, "sites": [["Cs", "2a", 0, 0, 0], ["Cs", "4g", 0, 0.337, 0], ["Ac", "2d", 0, 0.5, 0.5], ["U", "4h", 0, 0.1671, 0.5], ["Te", "4i", 0.2212, 0, 0.6981], ["Te", "8j", 0.2391, 0.3277, 0.6999]], "relaxed_in": "r²SCAN+rVV10", "starting_structure": "a calculated one from the Alexandria database"}, "values": {"mean_charges_e": {"Cs": 0.76, "Ac": 1.91, "U": 1.73, "Te": -1.28}, "mean_basin_volumes_Å3": {"Cs": 41.2, "Ac": 27.8, "U": 25.2, "Te": 51.9}}, "ground_state": {"method": "r²SCAN+rVV10", "program": "our DFT code", "energy_above_hull_meV_per_atom": null, "magnetic_order": "ferromagnetic", "kind_of_order_is_decided_in_this_method": false}, "notes_on_the_results": {"notes": ["The remaining notes are on the crystal's structure and ground state.", "The magnetic order is undecided, since the lowest states are too close to rank with confidence.", "The gap depends on the order: in r²SCAN+rVV10 and on the same k-points, another state, with opposed spins and no net moment, has a gap that is 0.08 eV wider.", "In r²SCAN+rVV10, a gap as narrow as this crystal's is often half the real one, or less.", "A run with spin–orbit coupling can settle in several states, so it was started both afresh and from the saved density of a run without the coupling. The start from the density gives the values with the coupling, since it ended 18 meV per uranium atom below the fresh start, which had a gap of 0.18 eV. These starts can't rule out a still lower state. Each run that read the density was on our DFT code, and its time includes a repeat of the run that saved it."]}, "run_times": {"this_property": ["Our DFT code, r²SCAN+rVV10 single point with Bader charges (12 atoms, 100 k-points, spin-polarised): 9.1 min on 16 vCPUs (Intel Xeon)."]}}